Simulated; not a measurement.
{"formula": "Fr2Hg3Cl8", "space_group": "Cm", "property": "electric field gradients and quadrupole couplings", "method": {"name": "r²SCAN+rVV10", "program": "dft", "known_error": "These runs use's own PAW data, which differ from the ground state's."}, "notes": ["The gradients are for atoms at rest. Vzz is the tensor's principal value of largest size. A coupling is the size of eQVzz/h, for the isotope's tabulated quadrupole moment Q (Stone, IAEA, INDC(NDS)-0833, 2021). A site's number counts its element's sites in the structure's order.", "Spin–orbit coupling is left out, which can move the gradients at and beside Hg. In our tests it moved some heavy elements' by next to nothing, and Bi's in Bi₂Se₃ by over half.", "The remaining notes are on the crystal's structure and ground state.", "Nearly all the compounds of Fr from which the hull is built are copies of like elements' compounds, so a missing competing phase is likelier than usual.", "The gap of a halide in r²SCAN+rVV10 is typically 25 to 35% too narrow, by our tests."], "caution": "Some of these results are doubtful; see the notes after them.", "structure": {"cell": {"a": 6.029, "b": 20.405, "c": 6.668, "beta": 89.74}, "sites": [["Fr", "4b", 0, 0.1175, 0], ["Hg", "2a", 0.3279, 0, 0.5696], ["Hg", "4b", 0.5274, 0.1865, 0.5567], ["Cl", "2a", 0.5309, 0, 0.8716], ["Cl", "2a", 0.9694, 0, 0.4279], ["Cl", "4b", 0.4969, 0.096, 0.3252], ["Cl", "4b", 0.497, 0.3094, 0.4803], ["Cl", "4b", 0.5012, 0.1994, 0.917]], "relaxed_in": "r²SCAN+rVV10", "starting_structure": "a guess, made by putting other elements into another crystal's structure, with its cell estimated from like compounds, by learned potentials and a fit to DFT's volumes"}, "values": {"sites": {"Fr": {"Vzz_1e21_V_per_m2": 13.7, "asymmetry": 0.56}, "Hg1": {"Vzz_1e21_V_per_m2": -41.0, "asymmetry": 0.28, "Vzz_axis": "at 17° to its shortest bond (to Cl)", "isotope": "201Hg", "quadrupole_coupling_size_MHz": 384, "highest_NQR_line_MHz": 194}, "Hg2": {"Vzz_1e21_V_per_m2": 32.8, "asymmetry": 0.88, "Vzz_axis": "along a", "isotope": "201Hg", "quadrupole_coupling_size_MHz": 307, "highest_NQR_line_MHz": 172}, "Cl1": {"Vzz_1e21_V_per_m2": 21.4, "asymmetry": 0.02, "isotope": "35Cl", "quadrupole_coupling_size_MHz": 42.3, "highest_NQR_line_MHz": 21.2}, "Cl2": {"Vzz_1e21_V_per_m2": 21.4, "asymmetry": 0.09, "isotope": "35Cl", "quadrupole_coupling_size_MHz": 42.2, "highest_NQR_line_MHz": 21.1}, "Cl3": {"Vzz_1e21_V_per_m2": 16.0, "asymmetry": 0.68, "isotope": "35Cl", "quadrupole_coupling_size_MHz": 31.7, "highest_NQR_line_MHz": 17.0}, "Cl4": {"Vzz_1e21_V_per_m2": -8.73, "asymmetry": 0.91, "isotope": "35Cl", "quadrupole_coupling_size_MHz": 17.3, "highest_NQR_line_MHz": 9.75}, "Cl5": {"Vzz_1e21_V_per_m2": 19.2, "asymmetry": 0.04, "isotope": "35Cl", "quadrupole_coupling_size_MHz": 37.8, "highest_NQR_line_MHz": 18.9}}}, "ground_state": {"method": "r²SCAN+rVV10", "program": "dft", "energy_above_hull_meV_per_atom": 56, "magnetic_order": "none"}, "notes_on_the_results": {"notes": ["We haven't compared a gradient at Fr, Hg1 and Hg2 with measurement, so the known error doesn't cover it.", "Where the asymmetry is near 1, Vzz's sign and axis say little.", "The remaining notes are on the crystal's structure and ground state.", "The crystal's relaxation moved far from the starting structure."]}, "run_times": {"this_property": ["r²SCAN+rVV10 single point with electric field gradients (13 atoms, 108 k-points): 37 s on 4 vCPUs (Intel Xeon)."]}}